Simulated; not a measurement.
{"formula": "Pd2Ga", "space_group": "Pnma", "property": "relaxed structure and ground state", "method": {"name": "revPBE", "program": "dft", "in_general": "The crystal is relaxed with density functional theory in a plane-wave PAW code, using revPBE, a GGA functional, with spin. DFT starts from a learned potential's guess (PET-MAD or PET-OMat) where that lies near the starting structure, and from the starting structure too where the guess goes far. A few collinear magnetic orders are tried wherever a moment survives, and the relaxation keeps the starting symmetry unless such an order lowers it. All this is at 0 K, for perfectly ordered crystals, without zero-point energy, spin–orbit coupling, a Hubbard U or long-range dispersion forces."}, "values": {"volume_Å3_per_atom": 15.33, "density_g_per_cm3": 10.2, "formation_energy_eV_per_atom": -0.619, "band_gap_eV": 0.0, "magnetic_order": "none"}, "structure": {"cell": {"a": 5.624, "b": 4.122, "c": 7.935}, "sites": [["Pd", "4c", 0.0415, 0.25, 0.2077], ["Pd", "4c", 0.1639, 0.25, 0.5663], ["Ga", "4c", 0.2054, 0.25, 0.8918]], "relaxed_in": "revPBE", "starting_structure": "a measured one from the Crystallography Open Database", "before_relaxation": {"space_group": "Pnma", "cell": {"a": 5.483, "b": 4.056, "c": 7.786}, "sites": [["Pd", "4c", 0.0429, 0.25, 0.2106], ["Pd", "4c", 0.1651, 0.25, 0.5666], ["Ga", "4c", 0.2016, 0.25, 0.8932]]}}, "measured": ["Measured at 295 K: a = 5.483 Å, b = 4.056 Å and c = 7.786 Å (Kovnir et al., Zeitschrift für Kristallographie - New Crystal Structures 223, 7, 2008; COD 8102983). The relaxed volume is 6.2% larger. In the measured cell, the relaxed fractional coordinates put every atom within 0.03 Å of its measured place."], "notes_on_the_results": {"notes": ["Relaxed Pd₂Ga: space group Pnma, 12 atoms in the primitive cell, 15.33 Å³ per atom, 10.20 g/cm³", "Neighbours: Pd1 has 5 Ga (2 at 2.61, 1 at 2.67 and 2 at 2.90 Å) and 8 Pd at 2.87 to 3.04 Å. Pd2 has 5 Ga (3 at 2.59, 1 at 2.60 and 1 at 3.06 Å) and 8 Pd at 2.87 to 3.04 Å. Ga has 10 Pd at 2.59 to 3.06 Å. The shortest Ga–Ga distance is 3.54 Å.", "Formation energy: −0.619 eV per atom, from fcc Pd (space group Fm-3m, ferromagnetic in revPBE, unlike the real metal) and α-Ga (space group Cmce).", "Magnetism: no moments. No lower state came from starting with parallel spins.", "Band gap (revPBE): none, so it is a metal. The density of states at the Fermi level, averaged over about 0.1 eV, is 0.43 per eV per atom."]}, "run_times": {"this_calculation": ["revPBE single point, 5 runs (12 atoms): from 6 s (180 k-points, light settings) to 13 s (490 k-points) on 4 vCPUs (AMD EPYC), summing to 43 s.", "revPBE relaxation, 2 runs (12 atoms): 15 s (210 k-points, 6 steps) and 17 s (490 k-points, 5 steps) on 16 vCPUs (Intel Xeon).", "revPBE single point with band energies (12 atoms, 240 k-points, bands at 220 k-points): 10 s on 16 vCPUs (AMD EPYC).", "Together these used 14 vCPU-minutes."]}}